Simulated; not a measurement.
{"formula": "Nb3MoIr4", "space_group": "Pmmm", "property": "Mössbauer parameters", "of": {"nucleus": "193Ir"}, "method": {"name": "r²SCAN", "program": "dft", "known_error": "These runs use's own PAW data, which differ from the ground state's."}, "notes": ["Spin–orbit coupling is left out, which can move the gradients at and beside Ir. In our tests it moved some heavy elements' by next to nothing, and Bi's in Bi₂Se₃ by over half."], "caution": "Some of these results are doubtful; see the notes after them.", "values": {"sites": {"Ir1": {"isomer_shift_mm_per_s": 0.98, "quadrupole_splitting_mm_per_s": 1.11, "Vzz_1e21_V_per_m2": 7.1, "asymmetry": 0.25, "Vzz_axis": "along a"}, "Ir2": {"isomer_shift_mm_per_s": 1.19, "quadrupole_splitting_mm_per_s": -0.28, "Vzz_1e21_V_per_m2": -1.68, "asymmetry": 0.69, "Vzz_axis": "along b"}, "Ir3": {"isomer_shift_mm_per_s": 1.06, "quadrupole_splitting_mm_per_s": 0.46, "Vzz_1e21_V_per_m2": 2.86, "asymmetry": 0.54, "Vzz_axis": "along a"}}, "mean_isomer_shift_mm_per_s": 1.07}, "structure": {"cell": {"a": 3.884, "b": 3.986, "c": 8.051}, "sites": [["Nb", "1a", 0, 0, 0], ["Nb", "2r", 0, 0.5, 0.2629], ["Mo", "1c", 0, 0, 0.5], ["Ir", "1f", 0.5, 0.5, 0], ["Ir", "1h", 0.5, 0.5, 0.5], ["Ir", "2s", 0.5, 0, 0.2533]], "relaxed_in": "r²SCAN", "starting_structure": "a calculated one from the Alexandria database"}, "ground_state": {"method": "r²SCAN", "program": "dft", "energy_above_hull_meV_per_atom": 5, "magnetic_order": "none"}, "notes_on_the_results": {"notes": ["The parameters are for atoms at rest. Velocities are for the γ ray of 73 keV. The splitting has the sign of eQVzz, for the ground level's tabulated quadrupole moment Q of +751 mb (Stone, IAEA, INDC(NDS)-0833, 2021). A site's number counts its element's sites in the structure's order.", "At Ir2, a coarser mesh of k-points changes the quadrupole splitting by 0.04 mm/s.", "By Löwdin's projections in the DFT code, Ir1's d orbitals hold 7.91 electrons, and dxy + dx²−y² − (dxz + dyz)/2 − dz² is 0.00, with z along the axis of Vzz; Ir2's d orbitals hold 7.88 electrons, and dxy + dx²−y² − (dxz + dyz)/2 − dz² is 0.00, with z along the axis of Vzz; Ir3's d orbitals hold 7.89 electrons, and dxy + dx²−y² − (dxz + dyz)/2 − dz² is 0.00, with z along the axis of Vzz. These counts move charge from anions to cations, so they compare only between sites with like neighbours, and to about 0.03 electron. A positive imbalance makes Vzz more positive, but uneven p orbitals, which aren't counted, often outweigh it.", "The isomer shift is against Ir metal, from the density at the nucleus by a straight line that is fitted to the measured shifts of 7 sites. So few sites make the known error itself unsure, and five of them are complex ions, which we calculated in salts of our own choice."]}, "run_times": {"this_property": ["r²SCAN single point with electric field gradients (8 atoms, 3,150 k-points): 72 s on 4 vCPUs (Intel Xeon).", "r²SCAN single point with electric field gradients on a coarser k-mesh as a check (8 atoms, 1,408 k-points): 94 s on 4 vCPUs (Intel Xeon).", "r²SCAN single point (8 atoms, 700 k-points): 30 s on 4 vCPUs (AMD EPYC).", "Together these used 13 vCPU-minutes."]}}